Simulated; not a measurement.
{"formula": "CaBi2Ta2O9", "space_group": "Cmc2_1", "property": "point defect", "of": {"defect": "O vacancy", "site": ["O", "4a", 0, 0.3274, 0.4297]}, "method": {"name": "HSE06 supercell at one k-point, with the atoms held where r²SCAN left them after a search in PBEsol, and corrected for its size", "program": "VASP 6.6.1, with our DFT code for the band gap and the permittivities, and pydefect 0.10.1 for the correction", "known_error": "Seven anion vacancies' levels were 0.5 eV from measured ones on average."}, "notes": ["Charges from +2 to 0 were calculated, in a supercell of 112 atoms whose images lie 11.0 Å apart. There, at one mean-value k-point, away from Γ, VASP relaxed eight defect structures with PBEsol, and then, with r²SCAN, the best at each charge that the defect held. A relaxation stops, often at its first step in the second functional, once it is predicted to gain under 4 meV more in the first or 8 meV in the second, and that gain is counted. One that runs out of steps may have up to 50 meV left. The size correction (after Kumagai and Oba) uses a static permittivity of 55 to 68 by axis. Of three sites it is on the one that is lowest at a charge of +2, by 0.01 and 0.72 eV in PBEsol. Its other charges were started only there, and on another site its levels may differ. Of the five sites that O has, only three were calculated.", "In such a compound of Bi and Ta, HSE06's gap may be too wide as well as too narrow, and the levels' depths err with it.", "The remaining notes are on the crystal's structure and ground state.", "With spin–orbit coupling a gap in r²SCAN is usually too narrow, so it needn't be nearer the real one than the gap without."], "caution": "Some of these results are doubtful; see the notes after them.", "values": {"host_band_gap_eV": 4.25, "stable_charges": [2, 1, 0], "further_charges_may_be_stable": true, "transition_levels": [{"charges": "+2/+1", "above_valence_band_eV": 3.73, "below_conduction_band_eV": 0.52}, {"charges": "+1/0", "above_valence_band_eV": 4.04, "below_conduction_band_eV": 0.22}]}, "structure": {"cell": {"a": 25.101, "b": 5.435, "c": 5.491}, "sites": [["Ca", "4a", 0, 0.2447, 0], ["Bi", "8b", 0.1989, 0.2213, 0.0418], ["Ta", "8b", 0.0815, 0.2525, 0.4659], ["O", "4a", 0, 0.3274, 0.4297], ["O", "8b", 0.0615, 0.0371, 0.7342], ["O", "8b", 0.0858, 0.4483, 0.1515], ["O", "8b", 0.1543, 0.1722, 0.4522], ["O", "8b", 0.251, 0.484, 0.2635]], "relaxed_in": "r²SCAN", "starting_structure": "a measured one from the Crystallography Open Database"}, "ground_state": {"method": "r²SCAN", "program": "our DFT code", "energy_above_hull_meV_per_atom": 0, "magnetic_order": "none"}, "notes_on_the_results": {"notes": ["VASP then ran HSE06 on four of the defect's structures and on the perfect cell, with the atoms held. Those are the states that were stable in r²SCAN or might become so, and the hybrid hasn't tested any other charge. The valence-band top is the perfect cell's highest level, moved by r²SCAN's step from its k-point to the true top, and the gap of 4.3 eV is HSE06's by our DFT code. These values leave out spin–orbit coupling, which narrows the ground state's gap by 0.15 eV.", "As the Fermi level rises through the gap, the defect's charge goes from +2 to +1, then 0. (+2/+1) lies 3.73 eV above the valence-band top and 0.52 eV below the conduction-band bottom. (+1/0) lies 4.04 eV above the valence-band top and 0.22 eV below the conduction-band bottom. No negative state was found to be stable in the gap.", "Counting from the valence-band top, the study from r²SCAN's energies, in the same gap, has (+2/+1) at 3.69 eV; (+1/0) at 4.02 eV.", "At a charge of +2, its 2 nearest Ta (at first 2.10 Å away) move about 0.2 Å outwards, and its 2 nearest Ca (at first 2.36 to 2.40 Å away) move about 0.15 Å outwards. At a charge of +1, with one unpaired electron and 36% of the atoms' spin on two Ta, its 2 nearest Ta (at first 2.10 Å away) move about 0.1 Å outwards, and its 2 nearest Ca (at first 2.36 to 2.40 Å away) move about 0.05 Å outwards. At a charge of 0, its 2 nearest Ta (at first 2.10 Å away) move by under 0.05 Å on average, and its 2 nearest Ca (at first 2.36 to 2.40 Å away) move by under 0.05 Å on average.", "No run was made at a negative charge, since the search stops where PBEsol shows no level of the defect's own for more electrons, so such a state isn't ruled out.", "The remaining notes are on the crystal's structure and ground state.", "Learned potentials relaxed some other structures of this formula and put them higher, and DFT didn't calculate them, so one may still be lower.", "Without spin–orbit coupling, a wide gap in r²SCAN of an oxide of Bi is typically within about 10% of the measured edge of absorption."]}, "run_times": {"this_property": ["Our DFT code, r²SCAN single point (28 atoms, 36 k-points): 22 s on 4 vCPUs (AMD EPYC).", "Our DFT code, HSE06 single point with band energies (28 atoms, 20 k-points, bands at 2 k-points): 2.3 min on 16 vCPUs (AMD EPYC).", "Our DFT code, r²SCAN single point with band energies (28 atoms, 72 k-points, bands at 4 k-points): 21 s on 16 vCPUs (AMD EPYC).", "Our DFT code, r²SCAN DFPT Γ-point phonons, permittivity and Born charges with their ground state (28 atoms, 36 k-points, further k-points of its own for the field's response): 5.5 min on 4 vCPUs (Intel Xeon 6975P-C).", "Our DFT code, r²SCAN DFPT Γ-point phonons with their ground state (28 atoms, 100 k-points): 2.7 min on 16 vCPUs (AMD EPYC).", "pydefect, finite-size charge corrections, 14 runs: 2 to 3 s each on 4 vCPUs, summing to 32 s.", "Its runs, timed or not, include those on the perfect crystal, and the semilocal search for the defect's structures."]}}